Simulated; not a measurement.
{"formula": "CuO", "space_group": "C2/c", "property": "relaxed structure and ground state", "method": {"name": "r²SCAN0", "program": "dft", "in_general": "The crystal is relaxed with density functional theory in a plane-wave PAW code, using r²SCAN0, a hybrid of r²SCAN with a quarter of exact exchange, with spin. DFT starts from a learned potential's guess (PET-MAD or PET-OMat) where that lies near the starting structure, and from the starting structure too where the guess goes far. A few collinear magnetic orders are tried wherever a moment survives, and the relaxation keeps the starting symmetry unless such an order lowers it. All this is at 0 K, for perfectly ordered crystals, without zero-point energy, spin–orbit coupling, a Hubbard U or long-range dispersion forces. Here r²SCAN relaxes each crystal first and searches its magnetic orders. r²SCAN0 then relaxes it again on a coarser k-mesh, and its energy is corrected to the usual mesh by the change that r²SCAN shows between the two. In HSE06, where we tested it, that leaves an error of about 2 meV per atom in an insulator, and up to 20 in a metal. Where both functionals give a crystal no moments and a gap of over 0.15 eV, and r²SCAN shows that the coarser mesh displaces its structure, that is corrected in the same way."}, "values": {"volume_Å3_per_atom": 10.19, "density_g_per_cm3": 6.48, "formation_energy_eV_per_atom": -0.94, "band_gap_eV": 4.31, "least_direct_gap_eV": 4.54, "magnetic_order": "antiferromagnetic", "net_spin_moment_μB_per_formula_unit": 0.0, "largest_atomic_spin_moment_μB": 0.75}, "structure": {"cell": {"a": 4.557, "b": 3.519, "c": 5.125, "beta": 97.19}, "sites": [["Cu", "4c", 0.25, 0.25, 0], ["O", "4e", 0, 0.0586, 0.25]], "relaxed_in": "r²SCAN0", "starting_structure": "a measured one from the Crystallography Open Database", "before_relaxation": {"space_group": "C2/c", "cell": {"a": 4.684, "b": 3.423, "c": 5.129, "beta": 99.54}, "sites": [["Cu", "4c", 0.25, 0.25, 0], ["O", "4e", 0, 0.0816, 0.25]]}}, "measured": ["Measured at an unlisted temperature: a = 4.684 Å, b = 3.423 Å, c = 5.129 Å and β = 99.54° (Volanti et al., CrystEngComm, 2010; COD 7212242). The relaxed volume is 0.5% larger. In the measured cell, the relaxed fractional coordinates put every atom within 0.08 Å of its measured place."], "notes_on_the_results": {"notes": ["Relaxed CuO: space group C2/c, 4 atoms in the primitive cell, 10.19 Å³ per atom, 6.48 g/cm³", "Neighbours: Cu has 4 O at 1.94 Å and 4 Cu at 2.88 Å [CuO₄ square, angles 84 to 96°]. O has 4 Cu at 1.94 Å.", "Formation energy: −0.940 eV per atom, from fcc Cu (space group Fm-3m) and O₂ molecules.", "Magnetism: antiferromagnetic, with no net moment. Spins are opposed in half of the Cu–Cu pairs at 2.88 Å and in half at 3.11 Å. The spins form alternating (1 1 −1) layers, 2.5 Å apart. The moments within atomic spheres, whose radii are about 0.4 of each atom's shortest bond and so grow with it, are Cu ±0.75, O ±0.13 μB. r²SCAN searched the magnetic orders from 11 collinear starts, and its best with opposed spins was then relaxed in r²SCAN0, as were parallel spins. In r²SCAN0 it lies 13.2 meV per Cu below them, give or take 8 on these k-meshes. So that difference isn't given as the energy between orders. In r²SCAN itself, the best order with opposed spins lies 39 meV per Cu below parallel spins.", "This order strains the crystal by up to 0.4%, which is averaged out in the structure above.", "r²SCAN had relaxed the crystal to 10.76 Å³ per atom.", "The first relaxation, in r²SCAN, removed the written distortion, so r²SCAN0 was also started from the starting structure. That start ended 7 meV per atom lower. The second one's result is given.", "Band gap (r²SCAN0): 4.31 eV, indirect. The least direct gap is 4.54 eV. That is in the zone of the magnetic cell, which is twice as large as the crystal's primitive cell and folds its bands. On this structure r²SCAN's gap is 0.48 eV, and its least direct gap is 0.90 eV."]}, "run_times": {"this_calculation": ["r²SCAN single point, 35 runs: from 4 s (4 atoms, 392 k-points, light settings) to 25 s (8 atoms, 512 k-points, spin-polarised) on 4 vCPUs, summing to 5.0 min.", "r²SCAN single point, 12 runs (spin-polarised): from 4 s (16 atoms, 5×5×5 k-mesh, light settings) to 19 s (4 atoms, 5,488 k-points) on 16 vCPUs, summing to 1.8 min.", "r²SCAN relaxation, 6 runs (spin-polarised): from 4 s (8 atoms, 200 k-points, 2 steps) to 18 s (4 atoms, 4,608 k-points, 4 steps) on 16 vCPUs (AMD EPYC), summing to 60 s.", "r²SCAN relaxation, 3 runs (4 atoms): from 14 s (384 k-points, spin-polarised, 2 steps) to 41 s (864 k-points, 8 steps) on 4 vCPUs (Intel Xeon), summing to 80 s.", "r²SCAN0 single point, 5 runs (spin-polarised): from 7 s (8 atoms, 96 k-points) to 17 s (8 atoms, 120 k-points) on 16 vCPUs (AMD EPYC), summing to 62 s.", "PBEsol+U single point, 8 runs (spin-polarised): from 4 s (8 atoms, 32 k-points) to 5 s (4 atoms, 64 k-points) on 4 vCPUs (AMD EPYC), summing to 37 s.", "PBEsol+U search for the lowest filling of the orbitals, 4 runs (spin-polarised, light settings): from 4 s (8 atoms, 32 k-points) to 18 s (4 atoms, 64 k-points) on 4 vCPUs (AMD EPYC), summing to 45 s.", "r²SCAN0 single point, 4 runs (spin-polarised): from 35 s (4 atoms, 240 k-points) to 2.0 min (8 atoms, 120 k-points) on 16 vCPUs, summing to 6.2 min.", "r²SCAN0 relaxation, 5 runs (spin-polarised): from 10 s (4 atoms, 200 k-points, 2 steps) to 95 s (8 atoms, 120 k-points, 7 steps) on 16 vCPUs (AMD EPYC), summing to 3.8 min.", "r²SCAN single point with band energies, 2 runs (8 atoms, 504 k-points, spin-polarised): 4 s (bands at 60 k-points) and 13 s (bands at 805 k-points) on 16 vCPUs (AMD EPYC).", "r²SCAN0 single point with band energies (8 atoms, 96 k-points, bands at 3 k-points, spin-polarised): 15 s on 16 vCPUs (AMD EPYC).", "Together these used 4.3 vCPU-hours."]}}